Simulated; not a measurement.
{"formula": "MgB2", "space_group": "P6/mmm", "property": "the optical frequencies, with the atoms that move in each", "method": {"name": "lattice dynamics at Γ, starting from the crystal as relaxed in SCAN", "program": "VASP 6.6.1", "run_in": "SCAN", "as_run": ["VASP calculated the vibrations at Γ from displacements in SCAN, for the relaxed crystal."], "in_general": "The harmonic frequencies at the zone centre of the primitive cell are calculated in the ground state's own method and magnetic order, for a metal or an insulator. They leave out the longitudinal shift, anharmonicity and the rest of the zone, so they can't show that a crystal is stable. Against 15 or more crystals' measurements, r²SCAN's and HSE06's highest frequency was typically 2 or 3% off, more if soft. Our DFT code gives the force constants, or VASP the forces on displaced atoms, from which our own scripts take them. The scripts impose the crystal's symmetry and the acoustic sum rule, and find the modes."}, "notes": ["VASP calculated the vibrations at Γ from displacements in SCAN, for the relaxed crystal."], "values": {"lowest_optical_vibration_at_Γ_in_cm⁻¹": 345, "highest_vibration_at_Γ_without_the_longitudinal_shift_in_cm⁻¹": 702}, "structure": {"cell": {"a": 3.062, "c": 3.491}, "sites": [["Mg", "1a", 0, 0, 0], ["B", "2d", "1/3", "2/3", 0.5]], "relaxed_in": "SCAN", "starting_structure": "a measured one from the Crystallography Open Database"}, "notes_on_the_results": {"notes": ["Optical vibrations at Γ in cm⁻¹, each with the element that has the largest share of its kinetic energy: 345 (×2, 53% B), 404 (53% B), 471 (×2, 100% B), 702 (100% B).", "Each element's frequency in cm⁻¹, if one of its atoms moved in every primitive cell, all in step, with the other atoms held, as a root mean square over sites and directions: Mg 251 and B 438. That leaves out the forces between an atom and its own copies, the nearest 3.1 Å away, so an atom that moved alone could be far faster. The root mean square of all the frequencies at Γ, with the three acoustic ones as zero, is 386 cm⁻¹."]}, "run_times": {"this_calculation": ["VASP, SCAN forces in one displaced cell for Γ phonons, 8 runs (3 atoms, 8,379 k-points): 24 s to 1.9 min each on 16 vCPUs, summing to 7.0 min."]}}